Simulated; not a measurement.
{"series": "Capture at the (0/-1) level of Ga_Ge in germanium, alone and with a neighbouring defect", "what_changes": "the neighbour", "about": "These values are gathered from the members' own records, and the series may have further members that aren't given here. A pair of members is compared in the methods that have both. The methods disagree on it if two put it in opposite orders, each by more than any stated margin, and it's otherwise too close to tell if one is within that margin. Signs are counted likewise. A percentage is null where the mean size is within the margin. Agreement between methods doesn't show that they're right.", "quantities": [{"quantity": "the level above the valence band, in eV", "methods_and_checks": ["DFT, in supercells of 120 to 224 sites, with the screened hybrid HSE06, r²SCAN with 1/ε∞ of exact exchange (DD-r²SCAN), the middle-range hybrid HISS and plain r²SCAN. Each has its own band edges and its own curves, along the line between the two charges' minima. A small v is a vacancy. HSE06's levels passed their lab check, missing 55 measured ones, mostly in Si, Ge and GaN, by 0.13 eV on average (10% of the gap), while HISS's and r²SCAN's failed it. HSE06's differences within a host missed by 0.14 eV, nearly their own mean size, its only three in oxides were about 0.4 eV too shallow, and no gate oxide or silicon nitride was checked."], "members": [{"member": "Ga_Ge–N_Ge", "note": "Its own record has further notes.", "HSE06": 0.64, "DD-r²SCAN": 0.53, "HISS": 0.9}, {"member": "Ga_Ge–S_Ge", "note": "Its own record has further notes. In Ga_Ge–S_Ge(-1), S has left its site.", "HSE06": 0.65, "DD-r²SCAN": 0.63, "HISS": 0.88}, {"member": "Ga_Ge–In_Ge", "note": "Its own record has further notes.", "HISS": 0.24}]}, {"quantity": "the mean of the two charges' relaxation energies, in eV", "methods_and_checks": ["DFT, in supercells of 120 to 224 sites, with the screened hybrid HSE06, r²SCAN with 1/ε∞ of exact exchange (DD-r²SCAN), the middle-range hybrid HISS and plain r²SCAN. Each has its own band edges and its own curves, along the line between the two charges' minima. A small v is a vacancy. These missed their lab check: 20 in HSE06, mostly in GaN, were too large by 0.17 eV on average (53% of their mean), as an offset and not a factor, though changes within a host were good to 28%."], "members": [{"member": "Ga_Ge–N_Ge", "note": "Its own record has further notes."}, {"member": "Ga_Ge–S_Ge", "note": "Its own record has further notes. In Ga_Ge–S_Ge(-1), S has left its site."}, {"member": "Ga_Ge–In_Ge", "note": "Its own record has further notes. HSE06's and DD-r²SCAN's rest on an extended curve."}]}, {"quantity": "the classical barrier to capturing an electron, in eV, where the level is in the gap and the curves give one under 2.5", "methods_and_checks": ["DFT, in supercells of 120 to 224 sites, with the screened hybrid HSE06, r²SCAN with 1/ε∞ of exact exchange (DD-r²SCAN), the middle-range hybrid HISS and plain r²SCAN. Each has its own band edges and its own curves, along the line between the two charges' minima. A small v is a vacancy. These missed their lab check: half of 16 in HSE06 were 0.12 to 2.3 eV where the measured activation energy is under 0.09, so a high one doesn't show that the real capture is slow."], "members": [{"member": "Ga_Ge–N_Ge", "note": "Its own record has further notes. HSE06's and HISS's rest on an extended curve."}, {"member": "Ga_Ge–S_Ge", "note": "Its own record has further notes. In Ga_Ge–S_Ge(-1), S has left its site.", "HSE06": 0.07, "DD-r²SCAN": 0.08, "HISS": 0.04}, {"member": "Ga_Ge–In_Ge", "note": "Its own record has further notes. HSE06's, DD-r²SCAN's and HISS's rest on an extended curve."}]}, {"quantity": "the classical barrier to capturing a hole, in eV, where the level is in the gap and the curves give one under 2.5", "methods_and_checks": ["DFT, in supercells of 120 to 224 sites, with the screened hybrid HSE06, r²SCAN with 1/ε∞ of exact exchange (DD-r²SCAN), the middle-range hybrid HISS and plain r²SCAN. Each has its own band edges and its own curves, along the line between the two charges' minima. A small v is a vacancy. These missed their lab check: half of 16 in HSE06 were 0.12 to 2.3 eV where the measured activation energy is under 0.09, so a high one doesn't show that the real capture is slow."], "members": [{"member": "Ga_Ge–N_Ge", "note": "Its own record has further notes. DD-r²SCAN's rests on an extended curve."}, {"member": "Ga_Ge–S_Ge", "note": "Its own record has further notes. In Ga_Ge–S_Ge(-1), S has left its site. HSE06's, DD-r²SCAN's and HISS's rest on an extended curve.", "HSE06": 0.0, "DD-r²SCAN": 0.01, "HISS": 0.04}, {"member": "Ga_Ge–In_Ge", "note": "Its own record has further notes. HSE06's, DD-r²SCAN's and HISS's rest on an extended curve.", "HSE06": 0.01, "DD-r²SCAN": 0.0}]}]}